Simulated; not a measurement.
{"formula": "CsBrF2", "space_group": "R-3m", "property": "spin–orbit splittings at the band edges", "method": {"name": "r²SCAN with spin–orbit coupling", "program": "dft", "known_error": "In our tests on 11 semiconductors with no atom heavier than tellurium, r²SCAN's split-off energies were typically 5% under the measured ones (in Carrier and Wei, arXiv:cond-mat/0403409), while its gaps are usually too narrow, and its spin splittings have had only one test against measurement (Sakano et al., arXiv:1205.3005)."}, "notes": ["The bands, and so the gap, were made self-consistent with spin–orbit coupling, with no atom moved.", "The crystal has an inversion, which with time reversal keeps every level twofold, so no band's spins are split.", "Coordinates of k are in the reciprocal axes of the conventional cell.", "The remaining notes are on the crystal's structure and ground state.", "The gap of a halide in r²SCAN is typically 25 to 35% too narrow, by our tests."], "caution": "The crystal's structure or ground state is in some doubt; see the notes after the results.", "values": {"r²SCAN_gap_without_the_coupling_eV": 3.71, "r²SCAN_gap_with_the_coupling_eV": 3.58, "valence_top_at": "Γ", "conduction_bottom_at": "zone-boundary point k = (0, 0, 1.5)", "valence_spin_splitting_meV": 0, "valence_spin_splitting_coefficient_α_eV_Å": 0, "conduction_spin_splitting_meV": 0, "conduction_spin_splitting_coefficient_α_eV_Å": 0}, "structure": {"cell": {"a": 4.982, "c": 17.301}, "sites": [["Cs", "3a", 0, 0, 0], ["Br", "3b", 0, 0, 0.5], ["F", "6c", 0, 0, 0.3859]], "relaxed_in": "r²SCAN", "starting_structure": "a calculated one from the Open Quantum Materials Database"}, "ground_state": {"method": "r²SCAN", "program": "dft", "energy_above_hull_meV_per_atom": 10, "magnetic_order": "none"}, "notes_on_the_results": {"notes": ["Without the coupling, neither edge is a threefold level that lies clear of the other bands, so no split-off energy is given.", "The remaining notes are on the crystal's structure and ground state.", "The crystal lies 10 meV per atom above another structure of this formula, one from our own calculations in space group R-3m too but with its atoms arranged differently."]}, "run_times": {"this_property": ["r²SCAN+SOC single point with band energies (4 atoms, 108 k-points, with a search for the band edges over many further k-points): 4 s on 16 vCPUs (Intel Xeon)."]}}